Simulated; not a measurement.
{"formula": "Ba3Ta2Se9", "space_group": "P2_1/c", "property": "relaxed structure and ground state", "method": {"name": "rVV10", "program": "VASP 6.6.1", "in_general": "The crystal is relaxed with density functional theory in VASP, a plane-wave PAW code, using rVV10, a nonlocal van der Waals functional, with spin. DFT starts from a learned potential's guess (PET-MAD or PET-OMat) where that lies near the starting structure, and from the starting structure too where the guess goes far. A few collinear magnetic orders are tried wherever a moment survives, and the relaxation keeps the starting symmetry unless such an order lowers it. All this is at 0 K, for perfectly ordered crystals, without zero-point energy, spin–orbit coupling or a Hubbard U. VASP gives the energies, forces and stresses, and our own optimiser moves the atoms and the cell, with the stress corrected for the finite cutoff."}, "structure": {"cell": {"a": 7.445, "b": 12.522, "c": 17.805, "beta": 97.37}, "sites": [["Ba", "4e", 0.2398, 0.0866, 0.085], ["Ba", "4e", 0.2505, 0.0624, 0.4156], ["Ba", "4e", 0.257, 0.749, 0.7481], ["Ta", "4e", 0.2125, 0.066, 0.8517], ["Ta", "4e", 0.278, 0.0669, 0.651], ["Se", "4e", -0.0031, 0.0246, 0.2503], ["Se", "4e", 0.0142, 0.6519, 0.5796], ["Se", "4e", 0.0055, 0.194, 0.617], ["Se", "4e", 0.191, 0.5854, 0.0682], ["Se", "4e", 0.2396, 0.2301, 0.7519], ["Se", "4e", 0.3195, 0.5781, 0.4376], ["Se", "4e", 0.4634, 0.2101, 0.8813], ["Se", "4e", 0.505, 0.5136, 0.2528], ["Se", "4e", 0.4876, 0.1629, 0.5782]], "relaxed_in": "rVV10", "starting_structure": "a measured one from the Crystallography Open Database", "before_relaxation": {"space_group": "P2_1/c", "cell": {"a": 7.358, "b": 12.374, "c": 17.593, "beta": 97.36}, "sites": [["Ba", "4e", 0.2377, 0.0887, 0.084], ["Ba", "4e", 0.2449, 0.0703, 0.4203], ["Ba", "4e", 0.246, 0.7416, 0.7472], ["Ta", "4e", 0.2196, 0.0565, 0.8505], ["Ta", "4e", 0.2747, 0.0656, 0.6539], ["Se", "4e", 0.0017, 0.025, 0.2511], ["Se", "4e", 0.0022, 0.6521, 0.582], ["Se", "4e", 0.0106, 0.1902, 0.6153], ["Se", "4e", 0.2022, 0.5868, 0.0711], ["Se", "4e", 0.256, 0.2295, 0.7588], ["Se", "4e", 0.3127, 0.5838, 0.4398], ["Se", "4e", 0.4675, 0.2045, 0.8821], ["Se", "4e", 0.4916, 0.5177, 0.2596], ["Se", "4e", 0.4952, 0.1578, 0.585]]}}, "values": {"volume_Å3_per_atom": 29.39, "density_g_per_cm3": 5.99, "formation_energy_eV_per_atom": -1.287, "band_gap_eV": 1.26, "least_direct_gap_eV": 1.28, "magnetic_order": "none"}, "measured": ["Measured at an unlisted temperature: a = 7.358 Å, b = 12.374 Å, c = 17.593 Å and β = 97.36° (Chung and Lee, Inorganic Chemistry, 2013; COD 4337480). The relaxed volume is 3.6% larger. In the measured cell, the relaxed fractional coordinates put every atom within 0.18 Å of its measured place. One Se atom's nearest Se in the measured crystal lies at 2.52 Å, and in the relaxed one those two lie 2.68 Å apart. Either the calculation or the measurement may be at fault, since published coordinates are often much less sure than the cell."], "notes_on_the_results": {"notes": ["Relaxed Ba₃Ta₂Se₉: space group P2_1/c, 56 atoms in the primitive cell, 29.39 Å³ per atom, 5.99 g/cm³", "Neighbours: Ba1 has 10 Se at 3.34 to 4.13 Å and 2 Ta at 4.14 and 4.15 Å [1 more Se at 4.32 Å]. Ba2 has 11 Se at 3.32 to 4.14 Å [1 more Se at 4.54 Å]. Ba3 has 12 Se at 3.33 to 3.98 Å [distorted BaSe₁₂ anticuboctahedron]. Ta1 has 6 Se (5 at 2.43 to 2.74 and 1 at 3.13 Å) [TaSe₆ octahedron, uneven bonds, angles 60 to 104°]. Ta2 has 6 Se at 2.45 to 3.08 Å [TaSe₆ octahedron, uneven bonds, angles 63 to 103°]. Se1 and Se8 have 2 Ta (1 at 2.51 to 2.52 and 1 at 3.08 to 3.13 Å) and 4 Ba at 3.32 to 3.94 Å. Se2 has 1 Ta at 2.46 Å and 4 Ba (3 at 3.38 to 3.52 and 1 at 4.09 Å). Se3 has 1 Ta at 2.59 Å, 1 Se at 2.82 Å (Ta–Se–Se 61°) and 3 Ba (1 at 3.34, 1 at 3.36 and 1 at 3.74 Å). Se4 and Se6 have 1 Ta at 2.43 to 2.45 Å and 4 Ba (2 at 3.35 to 3.45 and 2 at 3.79 to 4.14 Å). Se5 has 2 Se at 2.68 and 2.82 Å, 2 Ta at 2.74 and 2.76 Å and 4 Ba (1 at 3.70, 2 at 3.76 and 1 at 3.90 Å). Se7 has 1 Ta at 2.60 Å, 1 Se at 2.68 Å (Ta–Se–Se 63°) and 2 Ba at 3.33 and 3.35 Å. Se9 has 1 Ta at 2.47 Å and 4 Ba at 3.42 to 3.65 Å. The shortest Ta–Ta distance is 3.67 Å.", "DFT ends in this structure both from the starting structure and from a learned potential's guess.", "Formation energy: −1.287 eV per atom, from bcc Ba (space group Im-3m), bcc Ta (space group Im-3m) and trigonal Se (space group P3_121).", "Magnetism: no moments survive from a start with parallel spins.", "Band gap (rVV10): 1.26 eV, indirect, from Γ to a point near k = (0.01, 0, −0.29). At their nearest, the two edges' k-points lie 0.10 Å⁻¹ apart. The least direct gap is 1.28 eV, at Γ. Here k is in the reciprocal axes of the conventional cell."]}, "run_times": {"this_calculation": ["The learned potential PET-MAD, first guess at the structure, which DFT may not use (56 atoms): 14 s on 4 vCPUs (AMD EPYC).", "VASP, rVV10 single point, 3 runs (56 atoms): from 8.3 min (4 k-points, spin-polarised, light settings) to 20 min (16 k-points) on 32 vCPUs (AMD EPYC), summing to 39 min.", "The learned potential PET-OMat, finite-difference Hessian to precondition DFT's relaxation, 2 runs (56 atoms): 18 to 37 s each on 4 vCPUs (AMD EPYC).", "VASP, rVV10 relaxation, 2 runs (56 atoms, 4 k-points): 29 min (5 steps) and 75 min (6 steps) on 32 vCPUs.", "VASP, rVV10 single point with band energies (56 atoms, 6 k-points, bands at 71 k-points): 64 min on 32 vCPUs (AMD EPYC).", "Together these used 110 vCPU-hours."]}}